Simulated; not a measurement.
{"material": "amorphous SiO₂/largely crystalline HfO₂ with an oxide layer of 75% Ce and 25% Ac", "family": "dipole layers between amorphous silica and largely crystalline hafnia", "design": {"dopant": "Ac", "codopant": "Ce", "share": 75}, "added_cations_1e14_per_cm2": {"Ac": 1.81, "Ce": 5.44}, "method": "Learned potentials made this structure. NEP89 quenched the two films, and PET-MAD relaxed them, and then, with every mass set to 25 u, melted the middle of the stack at 5000 K, held it at 3200 K for 4.5 ps, cooled it to 1400 K in 9 ps and then to 100 K, and relaxed it. r²SCAN at 500 eV (PAW, Γ point, dipole correction) then relaxed it for up to 12 steps, towards 0.12 eV/Å. Atoms tagged 0 stayed where the potentials put them, and those tagged 2 moved as one body. The undoped stacks' and crystalline oxides' values were calculated beforehand in the DFT code, with the same PAW files. A threshold shift is the vacuum step of a blank, which is the same stack with a layer of HfO₂, less this stack's.", "check_against_measurements": "This method missed its check: for six elements, differences between mean shifts were 0.32 V off, where 0.25 was allowed and predicting no change gives 0.44. That supports a large change's direction, and not its size. The other quantities are unchecked. No measured shift was compared for Ac. No measured shift was compared for Ce.", "limits": "There is no silicon channel, gate metal or fixed charge, and the layer was put at the interface by hand. The potentials have no explicit long-range electrostatics. PET-MAD's energies favour large dipoles more than r²SCAN's do, so it probably exaggerates differences between layers. The slab's free faces can set its gap. The melt's height is fixed by an assumed volume for each oxide, which the added thickness mostly repeats.", "note": "This is one small glass. Its step scatters from glass to glass by 0.6 to 1.2 V, depending on the layer, so only the mean of many is a prediction. A state's shares are as the DFT code divides it among the atoms, and another division would give other shares.", "zero_of_the_shifts": "The blank only adds HfO₂ to HfO₂, which should shift nothing, yet its vacuum step lies 0.26 ± 0.05 V from that of the stack with no layer, for an unknown cause. So the zero of these shifts is unsure by about that much, and those from the blank were mostly more negative than the measured ones.", "threshold_shift_of_all_cells_V": {"mean": -0.595, "standard_error": 0.069, "cells": 121, "mean_from_the_stack_with_no_layer": -0.328}, "r2SCAN": {"vacuum_step_hafnia_less_silica_eV": -0.835, "slab_gap_eV": 1.53, "highest_filled_state_shares": {"Si": 0.0, "O": 0.95, "Hf": 0.04, "Ce": 0.01, "Ac": 0.0}, "lowest_empty_state_shares": {"Si": 0.0, "O": 0.04, "Hf": 0.0, "Ce": 0.96, "Ac": 0.0}, "threshold_shift_V": -0.569, "largest_force_left_eV_per_angstrom": 0.068, "dopants": {"Ac": {"effective_coordination_number": 6.43, "oxygen_bond_angstrom": 2.594, "share_of_its_oxygens_on_Si": 0.47, "share_of_its_oxygens_on_Hf": 0.4}, "Ce": {"effective_coordination_number": 5.12, "oxygen_bond_angstrom": 2.24, "share_of_its_oxygens_on_Si": 0.52, "share_of_its_oxygens_on_Hf": 0.48}}, "Si_O_Si_bridges": 39, "oxygens_on_one_Si": 18, "O_O_bonds": 0}, "structure_from_the_learned_potentials": {"cell_angstrom": [10.5, 10.5, 29.0], "elements": "Si O Si O O Si Si O Si O O O O Si O Si O O O O Si O Si O O Si Si Si O O O O Si O O Si O O O Si O O O Si O Si O O O O O O O Si Si O O O O O O O Si Si Si O Si O O Si O O O Hf O O O Hf Hf O Hf O O O O O O O O O O Hf O O O Hf O O O Hf O O O O O Hf O O O Hf O Hf O Hf Hf O Hf O O O O O Hf Hf O Hf Hf O O O Hf O Hf Hf O O Hf O O O Hf O Hf Hf O O Ce Ce O O O O Ac O O Ce Ce O O O O Ac Ce Ce O O O", "tags": "00001100011011111111101000011110101011010100110101001100111000000000110012211121221212212221111111212211222122122122121112221111221221122122211111111111111111111111111", "positions_angstrom": [[4.75, 7.036, 8.683], [2.42, 5.132, 5.937], [0.911, 1.338, 6.202], [9.968, 1.146, 5.433], [6.934, 2.801, 12.282], [7.364, 5.644, 9.355], [4.015, 5.354, 6.315], [6.361, 6.863, 8.893], [9.177, 10.267, 5.866], [1.997, 8.734, 9.802], [3.946, 9.93, 11.222], [8.077, 5.046, 8.036], [4.664, 4.619, 12.417], [3.608, 0.927, 10.521], [6.623, 4.398, 10.152], [2.387, 4.604, 15.223], [3.043, 4.423, 10.338], [10.058, 8.103, 9.671], [4.382, 0.76, 9.115], [4.192, 7.388, 10.133], [1.685, 4.653, 9.515], [4.184, 5.686, 7.924], [3.261, 8.476, 10.854], [8.884, 2.545, 8.148], [4.571, 6.675, 5.527], [6.017, 2.934, 6.29], [1.333, 4.062, 6.531], [7.53, 8.75, 13.055], [3.995, 0.94, 14.147], [8.509, 5.427, 17.021], [3.136, 5.354, 16.461], [9.097, 10.41, 7.506], [3.583, 3.694, 11.72], [2.568, 8.235, 5.546], [2.007, 0.98, 10.492], [8.727, 3.839, 7.174], [9.236, 4.337, 12.77], [6.796, 1.521, 9.929], [7.56, 3.459, 6.085], [9.382, 7.503, 11.039], [10.188, 4.301, 6.537], [7.417, 10.264, 13.633], [1.618, 2.688, 5.696], [0.97, 7.788, 8.899], [1.414, 6.244, 9.113], [9.934, 3.516, 11.582], [4.386, 8.223, 7.623], [2.291, 3.247, 12.63], [6.209, 0.022, 7.542], [9.625, 0.652, 9.886], [0.701, 8.116, 7.364], [10.209, 9.089, 5.345], [0.502, 4.2, 10.53], [4.461, 2.023, 15.281], [6.171, 10.5, 5.912], [0.667, 1.459, 7.802], [8.352, 6.309, 10.528], [4.226, 2.222, 11.256], [2.888, 7.944, 12.317], [5.818, 1.536, 5.45], [7.659, 10.104, 5.336], [1.819, 3.884, 8.052], [4.148, 8.184, 6.0], [5.887, 1.155, 8.651], [1.2, 8.951, 6.06], [4.926, 4.071, 5.897], [9.696, 1.158, 8.392], [5.078, 9.391, 5.41], [8.784, 3.138, 10.498], [7.22, 2.901, 10.7], [1.77, 10.483, 6.072], [5.759, 2.565, 7.86], [3.606, 6.335, 18.97], [4.249, 2.499, 23.24], [0.249, 9.503, 21.652], [6.611, 4.312, 20.057], [6.248, 5.488, 15.102], [5.476, 9.666, 19.456], [6.915, 7.749, 22.137], [1.545, 0.666, 19.931], [4.252, 5.998, 23.239], [3.106, 0.75, 23.662], [1.204, 9.698, 17.785], [5.548, 7.748, 23.609], [5.996, 2.507, 15.083], [0.251, 6.001, 21.651], [5.499, 9.502, 21.653], [4.29, 0.988, 19.409], [0.296, 4.249, 23.606], [8.025, 2.499, 21.848], [8.027, 6.0, 21.846], [2.663, 4.595, 18.383], [6.266, 7.784, 19.999], [10.335, 2.033, 12.271], [0.848, 5.526, 17.773], [5.492, 5.961, 19.506], [9.5, 0.554, 19.659], [1.912, 2.618, 18.195], [8.355, 4.25, 23.659], [10.481, 6.065, 19.503], [5.496, 2.501, 21.653], [3.107, 7.75, 23.661], [9.06, 9.97, 16.932], [1.312, 7.683, 20.056], [0.246, 2.498, 21.649], [9.501, 2.498, 23.236], [3.105, 4.25, 23.664], [1.324, 10.122, 13.157], [5.547, 4.248, 23.609], [9.504, 9.498, 23.24], [6.795, 0.763, 20.015], [9.5, 5.998, 23.236], [0.299, 0.75, 23.608], [8.133, 0.747, 18.225], [1.664, 4.25, 22.136], [2.777, 9.5, 21.849], [1.378, 7.52, 13.695], [5.5, 5.999, 21.652], [1.866, 0.794, 15.953], [9.484, 7.741, 18.974], [1.579, 4.35, 20.074], [8.358, 0.751, 23.664], [4.251, 9.5, 23.238], [6.914, 0.75, 22.138], [5.932, 6.466, 17.61], [0.22, 9.315, 19.5], [9.919, 4.028, 16.969], [6.948, 2.389, 17.972], [2.774, 2.5, 21.851], [2.778, 5.998, 21.849], [5.636, 2.509, 19.509], [5.547, 0.751, 23.611], [1.664, 0.749, 22.134], [2.782, 0.688, 17.958], [2.025, 5.721, 14.126], [8.026, 9.5, 21.855], [1.666, 7.75, 22.135], [4.256, 1.49, 16.784], [8.357, 7.747, 23.663], [0.298, 7.751, 23.607], [6.913, 4.25, 22.135], [9.699, 4.152, 19.178], [0.266, 10.022, 15.938], [0.281, 2.354, 19.483], [8.506, 8.738, 11.685], [0.148, 8.238, 15.102], [6.587, 4.233, 16.572], [0.361, 10.4, 11.351], [8.495, 3.326, 15.56], [3.912, 9.282, 18.178], [6.784, 9.7, 17.994], [6.022, 8.239, 12.621], [7.846, 7.766, 16.522], [0.071, 7.26, 12.095], [5.439, 8.491, 15.565], [3.974, 7.542, 16.838], [8.135, 1.92, 13.997], [3.408, 3.306, 15.002], [2.9, 8.287, 14.982], [9.974, 1.0, 14.741], [8.024, 7.589, 14.054], [6.813, 5.437, 12.851], [4.479, 9.281, 13.807], [1.542, 1.854, 14.028], [0.982, 3.822, 15.569], [4.607, 3.958, 18.528], [9.767, 2.11, 17.68]]}, "structure_after_r2SCAN": {"cell_angstrom": [10.5, 10.5, 29.0], "elements": "Si O Si O O Si Si O Si O O O O Si O Si O O O O Si O Si O O Si Si Si O O O O Si O O Si O O O Si O O O Si O Si O O O O O O O Si Si O O O O O O O Si Si Si O Si O O Si O O O Hf O O O Hf Hf O Hf O O O O O O O O O O Hf O O O Hf O O O Hf O O O O O Hf O O O Hf O Hf O Hf Hf O Hf O O O O O Hf Hf O Hf Hf O O O Hf O Hf Hf O O Hf O O O Hf O Hf Hf O O Ce Ce O O O O Ac O O Ce Ce O O O O Ac Ce Ce O O O", "tags": "00001100011011111111101000011110101011010100110101001100111000000000110012211121221212212221111111212211222122122122121112221111221221122122211111111111111111111111111", "positions_angstrom": [[4.75, 7.036, 8.683], [2.42, 5.132, 5.937], [0.911, 1.338, 6.202], [9.968, 1.146, 5.433], [6.88, 2.84, 12.271], [7.36, 5.644, 9.349], [4.015, 5.354, 6.315], [6.361, 6.863, 8.893], [9.177, 10.267, 5.866], [1.987, 8.741, 9.798], [3.918, 9.946, 11.228], [8.077, 5.046, 8.036], [4.595, 4.65, 12.426], [3.587, 0.94, 10.517], [6.602, 4.408, 10.136], [2.358, 4.625, 15.177], [3.028, 4.43, 10.323], [10.048, 8.107, 9.647], [4.381, 0.767, 9.123], [4.182, 7.403, 10.126], [1.668, 4.654, 9.508], [4.184, 5.686, 7.924], [3.248, 8.487, 10.848], [8.884, 2.545, 8.148], [4.571, 6.675, 5.527], [6.017, 2.934, 6.29], [1.333, 4.062, 6.531], [7.491, 8.82, 12.978], [3.96, 0.971, 14.111], [8.463, 5.428, 17.044], [3.118, 5.353, 16.423], [9.097, 10.41, 7.506], [3.539, 3.71, 11.716], [2.568, 8.235, 5.546], [1.987, 0.982, 10.485], [8.727, 3.839, 7.174], [9.237, 4.254, 12.799], [6.786, 1.529, 9.933], [7.56, 3.459, 6.085], [9.346, 7.533, 11.006], [10.188, 4.301, 6.537], [7.432, 10.341, 13.536], [1.618, 2.688, 5.696], [0.97, 7.788, 8.899], [1.404, 6.245, 9.112], [9.929, 3.487, 11.568], [4.386, 8.223, 7.623], [2.231, 3.292, 12.611], [6.209, 0.022, 7.542], [9.613, 0.647, 9.887], [0.701, 8.116, 7.364], [10.209, 9.089, 5.345], [0.471, 4.196, 10.506], [4.438, 2.061, 15.236], [6.171, 10.5, 5.912], [0.667, 1.459, 7.802], [8.344, 6.307, 10.526], [4.185, 2.235, 11.272], [2.86, 7.949, 12.303], [5.818, 1.536, 5.45], [7.659, 10.104, 5.336], [1.819, 3.884, 8.052], [4.148, 8.184, 6.0], [5.887, 1.155, 8.651], [1.2, 8.951, 6.06], [4.926, 4.071, 5.897], [9.696, 1.158, 8.392], [5.078, 9.391, 5.41], [8.756, 3.131, 10.508], [7.188, 2.92, 10.697], [1.77, 10.483, 6.072], [5.759, 2.565, 7.86], [3.55, 6.355, 18.914], [4.206, 2.518, 23.218], [0.205, 9.522, 21.63], [6.572, 4.334, 20.021], [6.245, 5.563, 15.12], [5.441, 9.681, 19.428], [6.872, 7.768, 22.115], [1.518, 0.679, 19.905], [4.208, 6.017, 23.217], [3.062, 0.769, 23.64], [1.164, 9.732, 17.757], [5.504, 7.767, 23.587], [5.973, 2.543, 15.038], [0.208, 6.02, 21.629], [5.456, 9.521, 21.631], [4.254, 1.004, 19.36], [0.253, 4.268, 23.584], [7.982, 2.518, 21.826], [7.984, 6.019, 21.824], [2.614, 4.587, 18.348], [6.201, 7.795, 19.97], [10.347, 2.001, 12.226], [0.822, 5.546, 17.739], [5.422, 5.973, 19.505], [9.462, 0.56, 19.634], [1.855, 2.626, 18.165], [8.312, 4.269, 23.637], [10.467, 6.098, 19.486], [5.453, 2.52, 21.631], [3.064, 7.769, 23.639], [9.005, 10.024, 16.87], [1.29, 7.704, 20.025], [0.202, 2.517, 21.627], [9.457, 2.517, 23.214], [3.061, 4.269, 23.642], [1.268, 10.041, 13.176], [5.503, 4.267, 23.587], [9.46, 9.518, 23.218], [6.758, 0.783, 19.988], [9.457, 6.017, 23.214], [0.256, 0.77, 23.586], [8.088, 0.763, 18.206], [1.62, 4.269, 22.114], [2.734, 9.519, 21.827], [1.32, 7.574, 13.691], [5.456, 6.018, 21.63], [1.843, 0.801, 15.909], [9.461, 7.771, 18.95], [1.573, 4.392, 20.049], [8.314, 0.77, 23.642], [4.208, 9.519, 23.216], [6.87, 0.769, 22.116], [5.863, 6.478, 17.595], [0.192, 9.331, 19.485], [9.896, 4.05, 16.966], [6.891, 2.397, 17.941], [2.731, 2.519, 21.829], [2.735, 6.018, 21.827], [5.6, 2.524, 19.496], [5.504, 0.77, 23.589], [1.62, 0.768, 22.112], [2.752, 0.704, 17.936], [1.97, 5.764, 14.109], [7.982, 9.519, 21.833], [1.622, 7.768, 22.113], [4.212, 1.537, 16.74], [8.313, 7.766, 23.641], [0.255, 7.77, 23.585], [6.87, 4.268, 22.113], [9.699, 4.166, 19.159], [0.225, 10.043, 15.92], [0.232, 2.35, 19.465], [8.455, 8.778, 11.598], [0.107, 8.236, 15.133], [6.557, 4.26, 16.578], [0.348, 10.389, 11.344], [8.465, 3.344, 15.564], [3.886, 9.287, 18.131], [6.738, 9.714, 17.968], [5.97, 8.319, 12.571], [7.815, 7.791, 16.476], [0.025, 7.313, 12.081], [5.393, 8.523, 15.515], [3.965, 7.525, 16.821], [8.134, 1.995, 13.956], [3.39, 3.336, 14.944], [2.871, 8.296, 14.966], [9.969, 1.026, 14.695], [7.998, 7.662, 13.967], [6.747, 5.492, 12.837], [4.408, 9.302, 13.784], [1.519, 1.865, 14.014], [0.97, 3.824, 15.541], [4.558, 3.974, 18.53], [9.708, 2.13, 17.669]]}, "run_times": ["melt and quench of 2 cells with the learned potential PET-MAD, 64 runs (167 atoms): 2,176 to 5,663 s each on 4 vCPUs (AMD EPYC, Intel Xeon).", "r²SCAN relaxation, 126 runs (167 atoms): 623 to 8,731 s each on 16 vCPUs (AMD EPYC, Intel Xeon).", "HSE06 single point, 4 runs (167 atoms): 1,169 to 1,828 s each on 16 vCPUs (AMD EPYC, Intel Xeon).", "r²SCAN relaxation, with no result as it passed its time limit: 21,604 s on 16 vCPUs (Intel Xeon)."]}